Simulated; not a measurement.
{"formula": "H4B2O4", "space_group": "P2_1/c", "property": "relaxed structure and ground state", "method": {"name": "PBE", "program": "VASP 6.6.1", "in_general": "The crystal is relaxed with density functional theory in VASP, a plane-wave PAW code, using PBE, a GGA functional, with spin. DFT starts from a learned potential's guess (PET-MAD or PET-OMat) where that lies near the starting structure, and from the starting structure too where the guess goes far. A few collinear magnetic orders are tried wherever a moment survives, and the relaxation keeps the starting symmetry unless such an order lowers it. All this is at 0 K, for perfectly ordered crystals, without zero-point energy, spin–orbit coupling, a Hubbard U or long-range dispersion forces. VASP gives the energies, forces and stresses, and our own optimiser moves the atoms and the cell, with the stress corrected for the finite cutoff."}, "notes": ["Its formula, as written here, counts as 2 formula units."], "caution": "Some of these results are doubtful; see the notes after them.", "structure": {"cell": {"a": 9.034, "b": 7.668, "c": 8.403, "beta": 127.96}, "sites": [["H", "4e", 0.0646, 0.2013, 0.0628], ["H", "4e", 0.2022, 0.564, 0.7], ["H", "4e", 0.3418, 0.6196, 0.3372], ["H", "4e", 0.3804, 0.16, 0.8809], ["B", "4e", 0.0831, 0.5765, 0.0819], ["B", "4e", 0.4235, 0.0827, 0.4237], ["O", "4e", 0.0572, 0.7458, 0.5575], ["O", "4e", 0.2462, 0.0573, 0.2453], ["O", "4e", 0.2556, 0.5222, 0.2502], ["O", "4e", 0.4772, 0.2465, 0.979]], "relaxed_in": "PBE", "starting_structure": "a measured one from the Crystallography Open Database", "before_relaxation": {"space_group": "P2_1/c", "cell": {"a": 7.409, "b": 7.666, "c": 7.042, "beta": 116.04}, "sites": [["H", "4e", 0.048, 0.211, 0.042], ["H", "4e", 0.208, 0.546, 0.708], ["H", "4e", 0.328, 0.605, 0.334], ["H", "4e", 0.392, 0.176, 0.901], ["B", "4e", 0.08, 0.5763, 0.0839], ["B", "4e", 0.4235, 0.0816, 0.4243], ["O", "4e", 0.0537, 0.7468, 0.5591], ["O", "4e", 0.2462, 0.0551, 0.2479], ["O", "4e", 0.2498, 0.5226, 0.2543], ["O", "4e", 0.4758, 0.2485, 0.9797]]}}, "values": {"volume_Å3_per_atom": 11.47, "density_g_per_cm3": 1.3, "formation_energy_eV_per_atom": -1.373, "band_gap_eV": 4.81, "least_direct_gap_eV": 4.82, "magnetic_order": "none"}, "measured": ["Measured at an unlisted temperature: a = 7.409 Å, b = 7.666 Å, c = 7.042 Å and β = 116.04° (Baber et al., New Journal of Chemistry, 2003; COD 7050579). The relaxed volume is 27.7% larger. In the measured cell, the relaxed fractional coordinates put every atom but H within 0.07 Å of its measured place, and every H within 0.18 Å. A measured place of H is often rough, above all where it was found with X-rays, which hardly see H and put it too near the atom that it is bonded to."], "notes_on_the_results": {"notes": ["Relaxed H₄B₂O₄ (its formula unit is taken as H₂BO₂): space group P2_1/c, 40 atoms in the primitive cell, 11.47 Å³ per atom, 1.30 g/cm³", "Neighbours: H1 and H2 have 1 O at 0.99 Å, and face 1 O at 1.78 Å (O–H···O 162°). H3 and H4 have 1 O at 1.00 Å, and face 1 O at 1.70 Å (O–H···O 166°). B1 and B2 have 2 O at 1.37 to 1.38 Å (116° apart) and 1 B at 1.73 Å. O1, O2, O3 and O4 have 1 H at 0.99 to 1.00 Å and 1 B at 1.37 to 1.38 Å.", "The strongest bonds, judged by their lengths, form separate H₄B₂O₄ groups, and the shortest contact between those is H–O at 1.70 Å. Between atoms other than H it is O–O at 2.68 Å.", "DFT ends in this structure both from the starting structure and from a learned potential's guess.", "Formation energy: −1.373 eV per atom, from H₂ molecules, α-rhombohedral B (space group R-3m) and O₂ molecules.", "Magnetism: no moments survive from a start with parallel spins.", "Band gap (PBE): 4.81 eV, indirect, from a point near k = (0, 0.25, 0) to Γ. At their nearest, the two edges' k-points lie 0.20 Å⁻¹ apart. The least direct gap is 4.82 eV, at Γ. Here k is in the reciprocal axes of the conventional cell."], "on_the_method": {"caveats": ["Its layers, chains or molecules are all but unbound in this functional, so its volume probably depends on where the relaxation stopped."]}}, "run_times": {"this_calculation": ["The learned potential PET-MAD, first guess at the structure, which DFT may not use (40 atoms): 18 s on 4 vCPUs (AMD EPYC).", "VASP, PBE single point, 2 runs (40 atoms, 16 k-points, spin-polarised, light settings): 46 to 52 s each on 32 vCPUs (Intel Xeon).", "The learned potential PET-OMat, finite-difference Hessian to precondition DFT's relaxation, 6 runs (40 atoms): 12 to 24 s each on 4 vCPUs, summing to 1.7 min.", "VASP, PBE relaxation, 5 runs (40 atoms): from 76 s (6 k-points, 3 steps) to 13 min (16 k-points, 23 steps) on 32 vCPUs, summing to 31 min.", "VASP, PBE relaxation, unconverged (40 atoms, 8 k-points, 26 steps): 12 min on 32 vCPUs (Intel Xeon).", "VASP, PBE single point with band energies (40 atoms, 3×3×3 k-mesh, bands at 98 k-points): 4.4 min on 32 vCPUs (Intel Xeon).", "Together these used 26 vCPU-hours."]}}